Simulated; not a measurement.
{"formula": "NbFeB3", "space_group": "Cmcm", "property": "magnetocrystalline anisotropy and orbital moments", "method": {"name": "r²SCAN with spin–orbit coupling, in the projected form, by second variation, summed by tetrahedra", "program": "dft", "known_error": "On 20 ferromagnetic metals in our tests, given their measured structures and orders, it had the measured easy direction for 16 and the anisotropy constant within a factor of two for 10, but another order can reverse its sign. r²SCAN has no unique form for spins that can tilt. On 60 random magnets with small cells, in the DFT code but with smearing, older PAW data and coarser k-meshes, the spin–orbit part in its multicollinear form, which we trust less, differed from the projected form's by a median of 21%, and had the other sign for 6. In the projected form, second variation came within 10% of self-consistent runs for 56 of the 58 of those that had both."}, "notes": ["The anisotropy is for 0 K, and includes the dipolar energy. We haven't tested the orbital moments against measurements.", "The remaining notes are on the crystal's structure and ground state.", "r²SCAN puts the magnetic metals Cr, Fe and Co too low in energy beside many of their compounds, so one that has been made can seem unstable, most of all where that element is among its competing phases.", "r²SCAN can give a metal moments that are too large, or that the real one lacks, and can choose the wrong order."], "caution": "The crystal's structure or ground state is in some doubt; see the notes after the results.", "structure": {"cell": {"a": 3.232, "b": 18.007, "c": 3.032}, "sites": [["Nb", "4c", 0, 0.0756, 0.25], ["Fe", "4c", 0, 0.7959, 0.25], ["B", "4c", 0, 0.3721, 0.25], ["B", "4c", 0, 0.4745, 0.25], ["B", "4c", 0, 0.6806, 0.25]], "relaxed_in": "r²SCAN", "starting_structure": "a calculated one, made by putting other elements into a structure from the Materials Project or the Crystallography Open Database and relaxing it with the learned potential PET-OMat"}, "values": {"anisotropy_constant_MJ_per_m3": 0.0048, "anisotropy_energy_meV_per_magnetic_atom": 0.0013, "hard_axis": "[1 −0.20 0]", "direction_is_clear_of_the_k_point_error": false, "orbital_moments_μB": {"spins along [1 0.16 0]": {"Nb": -0.001, "Fe": 0.039}, "spins along c": {"Nb": 0.003, "Fe": 0.031}}}, "ground_state": {"method": "r²SCAN", "program": "dft", "energy_above_hull_meV_per_atom": 24, "magnetic_order": "antiferromagnetic"}, "notes_on_the_results": {"notes": ["In the calculated order, spins are opposed in half of the Fe–Fe pairs at 2.76 Å and in none at 3.03 Å. The real crystal's pattern can be another.", "Spin–orbit coupling is added to the collinear state by second variation. In r²SCAN the spin moments within atomic spheres are Fe ±1.83 μB.", "The easiest direction comes out as [1 0.16 0]. Spins along c cost 0.0013 meV per magnetic atom more, and along [1 −0.20 0], the hardest, 0.0987. The barrier between the first two is K = 0.0048 MJ/m³, to within about 0.0093 from the k-points and how they are summed. K is too near its error, so which direction is easier isn't settled. The order has less symmetry than the crystal, and this is for the domain whose spins are reversed by the shortest step along [1 −1 0] and kept by that along [110].", "In meV per magnetic atom, the energy along c less that along [1 0.16 0] is made of +0.0060 from spin–orbit coupling in second variation with smearing, +0.0028 from removing the smearing and −0.0075 from the dipolar fields between the atoms (without a sample's shape). Half the change in each element's spin–orbit energy is Nb −0.0102, Fe +0.0179, B −0.0003. That splits what two elements cause together equally between them, and would add up to the first part if second order were exact.", "Orbital moments are means over a site's atoms, projected on orthogonalised (Löwdin) atomic orbitals, in second variation, and positive where parallel to the atom's spin.", "The dipolar part is summed over the spin density of the run without spin–orbit coupling. It leaves out each atom's field on itself, taking an atom to be all the points that lie nearest to it. With touching spheres as the atoms, it would be −0.0099 meV per magnetic atom, in place of −0.0075.", "In its projected form, r²SCAN sees the spin density only along the direction that is being tested, so a tilt of the spins away from that direction has no exchange field.", "The finest k-mesh has 1,728 points. The directions' energies are summed on it by tetrahedra, which have no smearing but converge more slowly with the k-mesh. The density, the spin and orbital moments and the elements' shares have a Gaussian smearing of 0.1 eV. The PAW data and the cutoff, of 561 eV, are the defaults of the DFT code.", "The remaining notes are on the crystal's structure and ground state.", "A non-collinear magnetic order, of which none was calculated, is likely to be lower.", "In its magnetic order, a distortion shifts atoms by up to 0.02 Å, which is averaged out in the structure that is given."]}, "run_times": {"this_property": ["r²SCAN single point (20 atoms, 216 k-points, spin-polarised): 16 s on 8 vCPUs (Intel Xeon).", "NumPy and SciPy, dipolar sum over the spin density: 4 s on 8 vCPUs (Intel Xeon).", "r²SCAN single point with force-theorem magnetic anisotropy, continued from the converged state (20 atoms, 216 k-points, 1,728-point k-mesh for the non-self-consistent bands, spin-polarised): 6.8 min on 8 vCPUs (Intel Xeon).", "Together these used 57 vCPU-minutes."]}}